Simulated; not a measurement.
{"series": "Capture at the levels of B_Si–v_Si in SiGe, ordered as zinc blende (the real alloy is random)", "what_changes": "the charge", "about": "These values are gathered from the members' own records, and the series may have further members that aren't given here. A pair of members is compared in the methods that have both. The methods disagree on it if two put it in opposite orders, each by more than any stated margin, and it's otherwise too close to tell if one is within that margin. Signs are counted likewise. A percentage is null where the mean size is within the margin. Agreement between methods doesn't show that they're right.", "quantities": [{"quantity": "the level above the valence band, in eV", "methods_and_checks": ["DFT, in supercells of 120 to 224 sites, with the screened hybrid HSE06, r²SCAN with 1/ε∞ of exact exchange (DD-r²SCAN), the middle-range hybrid HISS and plain r²SCAN. Each has its own band edges and its own curves, along the line between the two charges' minima. A small v is a vacancy. HSE06's levels passed their lab check, missing 55 measured ones, mostly in Si, Ge and GaN, by 0.13 eV on average (10% of the gap), while HISS's and r²SCAN's failed it. HSE06's differences within a host missed by 0.14 eV, nearly their own mean size, its only three in oxides were about 0.4 eV too shallow, and no gate oxide or silicon nitride was checked."], "members": [{"member": "(+1/0)", "note": "Its own record has further notes. It's outside the gap in r²SCAN."}, {"member": "(0/-1)", "note": "Its own record has further notes.", "DD-r²SCAN": 0.35, "HISS": 0.55, "r²SCAN": 0.24}, {"member": "(-1/-2)", "note": "Its own record has further notes.", "HSE06": 0.82, "HISS": 1.11, "r²SCAN": 0.59}, {"member": "(-2/-3)", "note": "Its own record has further notes. It's outside the gap in r²SCAN. The search for starts, in HSE06 or r²SCAN, met a state well under its own lowest B_Si–v_Si(-3), at this charge or another, in which the host had rearranged further or another defect had formed. That state wasn't taken as a start.", "HSE06": 1.04, "HISS": 1.34, "r²SCAN": 0.84}]}, {"quantity": "the mean of the two charges' relaxation energies, in eV", "methods_and_checks": ["DFT, in supercells of 120 to 224 sites, with the screened hybrid HSE06, r²SCAN with 1/ε∞ of exact exchange (DD-r²SCAN), the middle-range hybrid HISS and plain r²SCAN. Each has its own band edges and its own curves, along the line between the two charges' minima. A small v is a vacancy. These missed their lab check: 20 in HSE06, mostly in GaN, were too large by 0.17 eV on average (53% of their mean), as an offset and not a factor, though changes within a host were good to 28%."], "members": [{"member": "(+1/0)", "note": "Its own record has further notes.", "HSE06": 0.12, "DD-r²SCAN": 0.09, "HISS": 0.12, "r²SCAN": 0.06}, {"member": "(0/-1)", "note": "Its own record has further notes.", "HSE06": 0.12, "HISS": 0.12, "r²SCAN": 0.05}, {"member": "(-1/-2)", "note": "Its own record has further notes.", "HSE06": 0.18}, {"member": "(-2/-3)", "note": "Its own record has further notes.", "HSE06": 0.16, "HISS": 0.19, "r²SCAN": 0.11}]}, {"quantity": "the classical barrier to capturing an electron, in eV, where the level is in the gap and the curves give one under 2.5", "methods_and_checks": ["DFT, in supercells of 120 to 224 sites, with the screened hybrid HSE06, r²SCAN with 1/ε∞ of exact exchange (DD-r²SCAN), the middle-range hybrid HISS and plain r²SCAN. Each has its own band edges and its own curves, along the line between the two charges' minima. A small v is a vacancy. These missed their lab check: half of 16 in HSE06 were 0.12 to 2.3 eV where the measured activation energy is under 0.09, so a high one doesn't show that the real capture is slow."], "members": [{"member": "(+1/0)", "note": "Its own record has further notes. HSE06's is 2.0 to over 2.5, by where the extension begins. In HSE06 the range of the electron's barrier includes an extension from a point at which two orbitals seem to mix, which tends to be too high."}, {"member": "(0/-1)", "note": "Its own record has further notes. HSE06's, DD-r²SCAN's and r²SCAN's rest on an extended curve."}, {"member": "(-1/-2)", "note": "Its own record has further notes."}, {"member": "(-2/-3)", "note": "Its own record has further notes.", "HSE06": 0.02, "HISS": 0.04}]}, {"quantity": "the classical barrier to capturing a hole, in eV, where the level is in the gap and the curves give one under 2.5", "methods_and_checks": ["DFT, in supercells of 120 to 224 sites, with the screened hybrid HSE06, r²SCAN with 1/ε∞ of exact exchange (DD-r²SCAN), the middle-range hybrid HISS and plain r²SCAN. Each has its own band edges and its own curves, along the line between the two charges' minima. A small v is a vacancy. These missed their lab check: half of 16 in HSE06 were 0.12 to 2.3 eV where the measured activation energy is under 0.09, so a high one doesn't show that the real capture is slow."], "members": [{"member": "(+1/0)", "note": "Its own record has further notes.", "HSE06": 0.0, "DD-r²SCAN": 0.0, "HISS": 0.04}, {"member": "(0/-1)", "note": "Its own record has further notes. HSE06's is 0.2 to 0.4, by where the extension begins. HISS's and r²SCAN's rest on an extended curve."}, {"member": "(-1/-2)", "note": "Its own record has further notes. HSE06's, HISS's and r²SCAN's rest on an extended curve."}, {"member": "(-2/-3)", "note": "Its own record has further notes. HSE06's is not found, as too few points count."}]}]}